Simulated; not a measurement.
{"formula": "NH6AsO4", "space_group": "I-42d", "property": "the electronic and static permittivities, Born charges and optical vibrations at Γ", "method": {"name": "the dielectric response, starting from the crystal as relaxed in r²SCAN+D3", "program": "our DFT code", "run_in": "r²SCAN+D3", "as_run": ["Our DFT code calculated the response to a field and the vibrations at Γ by perturbation theory in r²SCAN+D3, for the relaxed crystal."], "by_quantity": ["birefringence: r²SCAN+D3, of the electrons alone, at long wavelengths; in size", "refractive index: r²SCAN+D3, of the electrons alone, at long wavelengths"], "in_general": "Perturbation theory gives the electronic permittivity and, except in most magnets, the Born charges. Where it can't take the ground state's functional, another stands in. Harmonic vibrations give the ions' part. Against measurements, r²SCAN's electronic permittivity was typically 5% off (HSE06's 2%), at worst 31% high or 66% low, and the top frequency 3%. Across 120 crystals, r²SCAN's static permittivity was typically 4% off below 20, and 21% above. Our DFT code gives the electrons' response and force constants. A repeat uses VASP. Our own scripts take slopes where runs give only forces or Berry phases, impose symmetry and sum rules, find the modes, and apply Gonze and Lee's formulas.", "caveats": ["In the real crystal, the H of each of the shortest hydrogen bonds lies in one of two places at random. Here it lies midway between them."]}, "notes": ["Our DFT code calculated the response to a field and the vibrations at Γ by perturbation theory in r²SCAN+D3, for the relaxed crystal."], "caution": "Some of these results are doubtful; see the notes after them.", "values": {"electronic_permittivity": 2.49, "static_permittivity": null, "refractive_index": 1.579, "birefringence": 0.09, "lowest_optical_vibration_at_Γ_in_cm⁻¹": -707, "highest_vibration_at_Γ_without_the_longitudinal_shift_in_cm⁻¹": 3297, "highest_vibration_at_Γ_with_the_longitudinal_shift_in_cm⁻¹": 3344}, "structure": {"cell": {"a": 7.571, "c": 7.652}, "sites": [["N", "4a", 0, 0, 0], ["H", "8d", 0.3441, 0.25, 0.125], ["H", "16e", 0.0191, 0.6106, 0.3257], ["As", "4b", 0, 0, 0.5], ["O", "16e", 0.0913, 0.6608, 0.8739]], "relaxed_in": "r²SCAN+D3", "starting_structure": "a calculated one from the Materials Project"}, "notes_on_the_results": {"notes": ["Electronic permittivity ε∞, with the ions held: 2.59 in the plane of a and b and 2.31 along c, with a mean of 2.49. Well below the gap and above the vibrations, the mean gives a refractive index of 1.579, and the birefringence is 0.090, with the lower index for a field along c.", "Born charges in e, as means over directions: N −0.73, H1 +1.07 (principal values +0.18, +0.19 and +2.84), H2 +0.52 (principal values +0.22, +0.30 and +1.05), As +3.15, O −1.66 (principal values −2.56, −1.53 and −0.89).", "The static permittivity is too unsure to count as a result. A vibration at Γ is imaginary, at 707i cm⁻¹, so in r²SCAN+D3 the crystal would distort, unless zero-point motion or heat holds it. The ions' response holds only at a minimum. Moving the atoms along the vibration at 707i cm⁻¹ would lower the space group to Cc or C2, or further, depending on how its components are combined. From the electrons and the real vibrations alone, the static permittivity would be 8.99 in the plane of a and b and 4.34 along c, with a mean of 7.44.", "Optical vibrations at Γ, without the longitudinal shift, run from 707i to 3297 cm⁻¹, and number 69. Other imaginary ones lie at 705i cm⁻¹. The lowest one's kinetic energy is 74% H, 13% O and 11% As, and the highest one's 91% H. With the field that a long polar wave brings, the highest frequency in any direction is 3344 cm⁻¹.", "By site, the lowest vibration's kinetic energy is 73% H1, 13% O and 11% As."], "on_the_method": {"caveats": ["The static permittivity is too unsure to count as a result. A vibration at Γ is imaginary, at 707i cm⁻¹, so in r²SCAN+D3 the crystal would distort, unless zero-point motion or heat holds it.", "Other imaginary ones lie at 705i cm⁻¹."]}}, "run_times": {"this_calculation": ["Our DFT code, r²SCAN+D3 DFPT Γ-point phonons, permittivity and Born charges with their ground state (24 atoms, 45 k-points, 144-point k-mesh for the field's response in a reduced basis): 2.0 min on 16 vCPUs (AMD EPYC)."]}}